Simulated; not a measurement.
{"formula": "LiNbO3", "space_group": "R3c", "property": "a dopant's or impurity's charge states, levels and formation energy", "of": {"defect": "La on Li's site"}, "series": ["Guests on Li's site in LiNbO3 (R3c)", "La on Li's site in different crystals"], "results": {"r²SCAN": {"method": {"name": "r²SCAN supercell at one k-point, searched from several starting structures in PBEsol, corrected for its size, and set against HSE06's band edges, with the energies of the states that are stable or nearly so from a larger supercell of 190 atoms", "program": "VASP 6.6.1 for the supercells and the alignment of the band edges, and our DFT code for the host's permittivities, gap in HSE06 and competing phases, with our own scripts for the search, the relaxations and the size correction", "known_error": "As it's run here, against 16 measured levels of s and p elements on a site (12 in Si or Ge), this method was 0.09 eV off on average, or 7% of the gap (34% at worst), where guessing mid-gap is 31% off. That passed our mark. It gave no value for 2 more. The tests of the method as it's run here weren't blind: the calculation, and our rules for which values count, were refined after results on those cases had been seen, though nothing was fitted to them. Formation energies were checked only for 8 interstitial 3d metals in Si, and were 0.43 eV (16%) from measured ones on average, and mostly too low.", "formation_energies": "They are VASP's, all lowered by 0.23 eV, which is our DFT code's difference from it on single points at a charge of +2, each with its own elements. That is because VASP's PAW files here are lighter. At a charge of +1 the shifted energy still lies about 0.12 eV below our DFT code's."}, "values": {"host_band_gap_in_HSE06_eV": 5.03, "stable_charges": [2, 1], "further_charges_may_be_stable": true, "transition_levels": [{"charges": "+2/+1", "above_valence_band_eV": null, "below_conduction_band_eV": null}], "formation_energy_with_fermi_level_at_valence_band_top_eV": {"+2": -6.05, "+1": null}, "formation_energy_with_fermi_level_in_mid_gap_eV": -1.02, "growth_for_these_energies": {"favours_the_defect": "most", "chemical_potentials_from_elements_at_0_K_eV": {"La": -4.72, "Li": -1.75}, "in_equilibrium_with": ["solid LiNbO₂ from the Materials Project", "solid LaNbO₄ from the Materials Project"]}, "unpaired_electrons": {"+2": 0, "+1": 1}}, "bader_charges": {"method": "Bader's partition of r²SCAN's density in our DFT code, on VASP's structures and spins, in units of e. They are usually much smaller than formal charges.", "by_the_cell's_charge": {"+3": {"guest": 2.14, "atom_that_it_replaces": 0.91, "nearest_neighbours": [{"element": "O", "count": 6, "mean_charge": -1.24, "in_the_perfect_crystal": -1.26}]}, "+2": {"guest": 2.12, "atom_that_it_replaces": 0.91, "nearest_neighbours": [{"element": "O", "count": 6, "mean_charge": -1.26, "in_the_perfect_crystal": -1.26}]}}}, "second_code": {"method": "Our DFT code repeated the stable states in r²SCAN as single points on VASP's structures and spins, with its own PAW files and its own energies of the elements. It then searched each for a lower electronic state, with the spin free and the atoms held. The structures, the band edges, any change in a larger supercell and any hydrogen-like estimate are taken from the first calculation, so those aren't checked. For a localised carrier only the closed shell at its structure was repeated, since its energy is taken from that.", "formation_energy_from_the_elements_in_mid_gap": {"VASP_eV": -3.77, "dft_eV": -4.0, "difference_as_percent": -6.0}, "search_by_charge": {"+3": "It found no state more than 0.05 eV lower.", "+2": "It found no state more than 0.05 eV lower."}}}, "HSE06": {"method": {"name": "HSE06 supercell at one k-point, with the atoms relaxed from where r²SCAN left them after a search in PBEsol, and corrected for its size, with r²SCAN's changes of energy in a larger supercell of 190 atoms", "program": "Our DFT code, after the semilocal runs in VASP 6.6.1, with our own scripts for the search, the relaxations and the size correction", "known_error": "As it's run here, against 18 measured levels of s and p elements on a site (13 in Si or Ge), this method was 0.08 eV off on average, or 9% of the gap (36% at worst), and mostly too high, where guessing mid-gap is 32% off. That passed our mark. The tests of the method as it's run here weren't blind: the calculation, and our rules for which values count, were refined after results on those cases had been seen, though nothing was fitted to them."}, "values": {"host_band_gap_eV": 5.13, "stable_charges": [2, 1, 0], "further_charges_may_be_stable": true, "transition_levels": [{"charges": "+2/+1", "above_valence_band_eV": 4.35, "below_conduction_band_eV": 0.78}, {"charges": "+1/0", "above_valence_band_eV": null, "below_conduction_band_eV": null}]}}, "DD-RSH-CAM": {"method": {"name": "DD-RSH-CAM supercell at one k-point, with the atoms relaxed from where r²SCAN left them after a search in PBEsol, and corrected for its size, with r²SCAN's changes of energy in a larger supercell of 190 atoms", "program": "Our DFT code, after the semilocal runs in VASP 6.6.1, with our own scripts for the search, the relaxations and the size correction", "known_error": "As it's run here, against 16 measured levels of s and p elements on a site (13 in Si or Ge), this method was 0.10 eV off on average, or 10% of the gap (42% at worst), and mostly too high, where guessing mid-gap is 31% off. That passed our mark. It gave no value for 2 more. The tests of the method as it's run here weren't blind: the calculation, and our rules for which values count, were refined after results on those cases had been seen, though nothing was fitted to them."}, "values": {"host_band_gap_eV": 6.19, "stable_charges": [2, 1, 0], "further_charges_may_be_stable": true, "transition_levels": [{"charges": "+2/+1", "above_valence_band_eV": 5.01, "below_conduction_band_eV": 1.18}, {"charges": "+1/0", "above_valence_band_eV": null, "below_conduction_band_eV": null}]}}}, "agreement": "The functionals r²SCAN, HSE06 and DD-RSH-CAM agree that this defect can turn positive (a donor level), but not on its charges: in r²SCAN it is stable at a charge of +2 and +1; in HSE06 and DD-RSH-CAM at +2, +1 and 0. A level counts here however deep it is, and needn't dope the crystal. In r²SCAN a state at a disputed charge isn't counted, so that difference may not be real. Further charges may be stable in each. The one level that can be compared is (+2/+1): HSE06 and DD-RSH-CAM put it 85% and 81% of the way up their gaps, and differ by 4% of the gap. Levels that aren't settled in r²SCAN, HSE06 and DD-RSH-CAM are left out of this comparison, and may differ more. These results aren't independent: the hybrids start from r²SCAN's structures and spins, or from each other's, and try no other charge, and r²SCAN takes HSE06's band edges.", "formation_energy_from_the_elements_in_mid_gap": {"about": "The guest comes from its element at 0 K, and any atom that it replaces returns to its own, so no compound limits their chemical potentials. The Fermi level is in the middle of HSE06's gap, and each method has its own lowest charge there. The elements have r²SCAN's structures and magnetic orders in each method, but for weak moments and moves worth under 0.05 eV, and any change that r²SCAN found in a larger supercell is added in each. Unless it's noted otherwise, the r²SCAN and rev-vdW-DF2 values are VASP's, shifted by our DFT code's difference from it on single points in r²SCAN. The HSE06 value comes from the same code and supercells as its levels, with no dispersion forces. The rev-vdW-DF2 value comes from single points in VASP on r²SCAN's structures and spins, at each charge within 0.5 eV of the lowest in r²SCAN. HSE06's and rev-vdW-DF2's formation energies haven't been checked against measurements. HSE06's value rests on elemental La, and a hybrid is poorly suited to a metal with partly filled d bands. The shift of VASP's values is 0.23 eV downwards.", "r²SCAN": {"program": "VASP, shifted towards our DFT code", "charge": 2, "energy_eV": -4.0}, "HSE06": {"program": "our DFT code", "charge": 2, "energy_eV": -4.01, "by_charge_with_fermi_level_at_valence_band_top_eV": {"+2": -9.14, "+1": -4.78}}, "rev-vdW-DF2": {"program": "VASP, shifted towards our DFT code", "charge": 2, "energy_eV": -3.69}, "agreement": {"on_the_sign": "they agree", "spread_eV": 0.32, "spread_as_percent_of_the_mean_size": 8}}, "explaining_quantities": {"about": "These are for the first supercell, and the charges that came out stable, except those whose energy is only an estimate. Each functional relaxes from the last one's structure, and stops once it's predicted to gain under 8 meV more (16 in r²SCAN, after its first step), so distances may be a few hundredths of an Å off its own minimum, or still the last one's. One k-point can split bonds that should be equal, by as much as 6% for a soft centre in a narrow gap, and so a splitting of that size doesn't show a real distortion. A guest's move off its site may be false too. Orbitals are Kohn–Sham ones at the supercell's one k-point, which misses the band edges, and count from that functional's own valence-band top with no correction for the cell's charge, so they aren't transition levels. The nearest atoms needn't all be bonded.", "host_band_edges_on_r²SCAN's_structure_with_the_mean_potentials_aligned": {"r²SCAN": {"valence_band_top_eV": 0.0, "conduction_band_bottom_eV": 3.94}, "HSE06": {"valence_band_top_eV": -0.71, "conduction_band_bottom_eV": 4.32}}, "host_static_permittivity_in_r²SCAN_principal_values": [24.3, 39.6, 39.6], "r²SCAN": {"moments_and_shares": "within VASP's atomic spheres", "nearest_atoms_of_the_replaced_atom_Å": {"O": [2.03, 2.03, 2.03, 2.23, 2.23, 2.23]}, "by_charge": {"+3": {"is_settled": false, "nearest_atoms_Å": {"O": [2.26, 2.26, 2.3, 2.57, 2.58, 2.6, 2.79, 2.79]}, "guest_off_its_site_Å": 0.57, "largest_move_of_a_host_atom_Å": 0.49, "the_cell's_moment_μB": 1, "moment_on_the_guest_μB": 0.02, "highest_filled_orbital": {"eV": 0.03, "percent_on_the_guest": 4}, "lowest_empty_orbital": {"eV": 0.87, "percent_on_the_guest": 4}}, "+2": {"nearest_atoms_Å": {"O": [2.26, 2.26, 2.27, 2.56, 2.57, 2.58]}, "guest_off_its_site_Å": 0.56, "largest_move_of_a_host_atom_Å": 0.37, "the_cell's_moment_μB": 0, "highest_filled_orbital": {"eV": 0.11, "percent_on_the_guest": 4}, "lowest_empty_orbital": {"eV": 3.81, "percent_on_the_guest": 1}}, "+1": {"is_settled": false, "nearest_atoms_Å": {"O": [2.27, 2.28, 2.29, 2.54, 2.55, 2.59]}, "guest_off_its_site_Å": 0.49, "largest_move_of_a_host_atom_Å": 0.46, "percent_of_the_trapped_carrier_on_the_guest": 2}}}, "HSE06": {"moments_and_shares": "Hirshfeld's and Voronoi's, in our DFT code", "nearest_atoms_of_the_replaced_atom_Å": {"O": [2.06, 2.06, 2.06, 2.24, 2.25, 2.25]}, "by_charge": {"+3": {"is_settled": false, "nearest_atoms_Å": {"O": [2.27, 2.28, 2.33, 2.58, 2.58, 2.6, 2.78, 2.81, 2.84]}, "guest_off_its_site_Å": 0.55, "largest_move_of_a_host_atom_Å": 0.45, "the_cell's_moment_μB": 1, "moment_on_the_guest_μB": 0.01, "highest_filled_orbital": {"eV": 0.04, "percent_on_the_guest": 2}, "lowest_empty_orbital": {"eV": 2.51, "percent_on_the_guest": 1}}, "+2": {"nearest_atoms_Å": {"O": [2.27, 2.27, 2.27, 2.56, 2.57, 2.57, 2.83]}, "guest_off_its_site_Å": 0.52, "largest_move_of_a_host_atom_Å": 0.33, "the_cell's_moment_μB": 0, "highest_filled_orbital": {"eV": 0.06, "percent_on_the_guest": 3}, "lowest_empty_orbital": {"eV": 5.09, "percent_on_the_guest": 1}}, "+1": {"nearest_atoms_Å": {"O": [2.26, 2.27, 2.27, 2.59, 2.59, 2.61, 2.71, 2.74, 2.81]}, "guest_off_its_site_Å": 0.57, "largest_move_of_a_host_atom_Å": 0.36, "the_cell's_moment_μB": 1, "moment_on_the_guest_μB": 0.01, "highest_filled_orbital": {"eV": 4.24, "percent_on_the_guest": 0}, "lowest_empty_orbital": {"eV": 5.06, "percent_on_the_guest": 0}}}}, "DD-RSH-CAM": {"moments_and_shares": "Hirshfeld's and Voronoi's, in our DFT code", "nearest_atoms_of_the_replaced_atom_Å": {"O": [2.08, 2.08, 2.08, 2.25, 2.26, 2.26]}, "by_charge": {"+3": {"is_settled": false, "nearest_atoms_Å": {"O": [2.27, 2.28, 2.32, 2.57, 2.58, 2.59, 2.79, 2.82, 2.82]}, "guest_off_its_site_Å": 0.53, "largest_move_of_a_host_atom_Å": 0.4, "the_cell's_moment_μB": 1, "moment_on_the_guest_μB": 0.0, "highest_filled_orbital": {"eV": 0.05, "percent_on_the_guest": 2}, "lowest_empty_orbital": {"eV": 4.39, "percent_on_the_guest": 1}}, "+2": {"nearest_atoms_Å": {"O": [2.27, 2.26, 2.27, 2.55, 2.56, 2.56, 2.83, 2.83]}, "guest_off_its_site_Å": 0.51, "largest_move_of_a_host_atom_Å": 0.31, "the_cell's_moment_μB": 0, "highest_filled_orbital": {"eV": 0.04, "percent_on_the_guest": 2}, "lowest_empty_orbital": {"eV": 6.16, "percent_on_the_guest": 0}}, "+1": {"nearest_atoms_Å": {"O": [2.27, 2.27, 2.27, 2.6, 2.6, 2.61, 2.68, 2.72, 2.81]}, "guest_off_its_site_Å": 0.56, "largest_move_of_a_host_atom_Å": 0.33, "the_cell's_moment_μB": 1, "moment_on_the_guest_μB": 0.01, "highest_filled_orbital": {"eV": 4.14, "percent_on_the_guest": 0}, "lowest_empty_orbital": {"eV": 6.18, "percent_on_the_guest": 0}}}}}, "structure": {"host": {"relaxed_in": "r²SCAN", "relaxed_by": "our DFT code", "cell": {"a": 5.138, "c": 13.884}, "sites": [["Li", "6a", 0, 0, 0], ["Nb", "6a", 0, 0, 0.2181], ["O", "18b", 0.0448, 0.3435, 0.2812]], "starting_structure": "a measured one from the Crystallography Open Database"}, "defect_in_r²SCAN": {"supercell_vectors_Å": [[-5.138, -8.899, 0.0], [-10.275, 0.0, 0.0], [-5.138, -2.966, -9.256]], "the_16_nearest_atoms_from_the_guest_by_charge_Å": {"+3, not settled": [["O", -1.15, 1.93, -0.21], ["O", 2.24, 0.18, -0.24], ["O", -1.02, -2.05, -0.25], ["O", 0.63, -1.38, 2.07], ["O", -1.55, 0.26, 2.05], ["O", 0.95, 1.31, 2.04], ["O", 0.98, -1.2, -2.31], ["O", -1.57, -0.16, -2.31], ["O", 0.64, 1.55, -2.31], ["O", 1.59, -2.67, -0.11], ["O", -3.15, 0.06, -0.14], ["O", 1.61, 2.85, -0.11], ["Nb", -0.02, -3.03, 1.34], ["Nb", 2.74, -1.54, -1.1], ["Nb", -2.63, 1.67, 1.29], ["Nb", -2.79, -1.5, -1.15]], "+2": [["O", -1.19, 1.9, -0.24], ["O", 2.25, 0.07, -0.25], ["O", -1.08, -1.99, -0.23], ["O", 0.96, 1.24, 2.03], ["O", 0.59, -1.46, 2.03], ["O", -1.57, 0.2, 2.03], ["O", 0.64, 1.47, -2.33], ["O", 0.95, -1.3, -2.33], ["O", -1.61, -0.19, -2.34], ["O", 1.6, 2.75, -0.14], ["O", 1.57, -2.77, -0.15], ["O", -3.2, 0.02, -0.16], ["Nb", -2.67, 1.6, 1.26], ["Nb", 2.72, 1.51, 1.26], ["Nb", 2.72, -1.62, -1.13], ["Nb", 0.02, 3.17, -1.13]], "+1, not settled": [["O", -1.0, -2.02, -0.29], ["O", 2.26, 0.03, -0.31], ["O", -1.17, 1.94, -0.36], ["O", 1.02, 1.21, 1.98], ["O", -1.5, 0.1, 2.07], ["O", 0.68, -1.53, 1.98], ["O", -1.56, -0.21, -2.39], ["O", 0.7, 1.43, -2.41], ["O", 1.0, -1.36, -2.4], ["O", -3.14, -0.03, -0.23], ["O", 1.67, 2.71, -0.2], ["Nb", -2.57, 1.57, 1.15], ["O", 1.63, -2.84, -0.21], ["Nb", -2.7, -1.6, -1.2], ["Nb", 2.78, 1.47, 1.2], ["Nb", 0.11, 3.13, -1.23]]}}}, "notes": {"on all the methods": ["Charges from +3 to 0 were calculated, in a supercell of 80 atoms whose images lie 10.3 Å apart. There, at one mean-value k-point, away from Γ, VASP relaxed 42 defect structures with PBEsol, and then, with r²SCAN, the best at each charge that the defect held. A relaxation stops, often at its first step in the second functional, once it is predicted to gain under 4 meV more in the first or 8 meV in the second (16 after its first step), and that gain is counted. One that runs out of steps may have up to 50 meV left. The size correction (after Kumagai and Oba) uses a static permittivity of 24 to 40 by axis. Of the structures in PBEsol, 28 began from random distortions, at charges of +3, +2 and +1, and 13 of these came to no usable end. Where PBEsol left other forms near the best there, the lowest few were relaxed in r²SCAN too. That stage found no clearly lower state that is counted.", "Only the nearest neighbours are listed, so longer bonds may be left out.", "Every value leaves out spin–orbit coupling, which in r²SCAN narrows the host's gap by 0.04 eV (1%).", "The host was relaxed with its symmetry kept. On a coarser k-mesh that both codes took, VASP's gap with the supercell's PAW files differs from our DFT code's in HSE06 by −0.108 eV (−2.2%), and in DD-RSH-CAM by −0.125 eV (−2.1%). The conduction-band bottom is set by our DFT code's gap, so depths below it from VASP's cells would change by as much against VASP's own.", "DD-RSH-CAM's share of exact exchange comes from the electronic permittivity in r²SCAN, and wasn't made self-consistent. Fitted to the screening in the random-phase approximation on r²SCAN's bands, its inverse range is 1.40 Å⁻¹.", "The search can still miss a lower structure. In 91 settled defects of a random sample, twelve further random starting structures at each charge that they held lowered the least energy at some Fermi level by over 0.1 eV in 11, in r²SCAN's first supercell. The median of those falls was 0.4 eV (17% of the gap), and the largest 1.9 eV. Counting unstable charges too, 27 of 424 states fell by over 0.1 eV. This record's values include no such further random structures.", "To scale any error here, 0.1 eV is 2% of this crystal's gap in HSE06. The tests and other runs of ours that the methods' notes cite mostly used earlier builds of the programs."], "on r²SCAN": ["Aligned by the mean electrostatic potential, HSE06's valence-band top lies 0.71 eV below r²SCAN's, and its conduction-band bottom 0.38 eV above r²SCAN's, whose gap is 3.94 eV with the supercell's settings. Unless it is said below, a deep level stays put while those edges move, so its depth changes by that edge's shift.", "With r²SCAN, VASP also relaxed the states that are stable or nearly so in a larger supercell, of 190 atoms whose images lie 13.7 Å apart, and corrected them likewise. That changed their energies by +0.20 eV at +3, +0.10 eV at +2, +0.05 eV at +1 and −0.08 eV at +1 with the electron trapped. The results include those changes, while the structures and the relaxation that follows a capture are the first cell's. Any other charge takes the change of the nearest one that was repeated without a trapped carrier. Counting from the valence-band top, the first cell alone gave (+3/+2) at 0.82 eV; (+2/+1) at 4.59 eV; (+1/0) not settled. Not all of that is settled. A still larger cell might move (+2/+1) and the formation energy by up to as much again, either way.", "It isn't known whether the defect can turn negative.", "At a charge of +2, it has 6 O at 2.26 to 2.58 Å, where Li had 6 O at 2.05 to 2.24 Å, and lies 0.6 Å off the site. At a charge of +3, with one unpaired electron and 70% of the atoms' spin on two O, it has 6 O at 2.26 to 2.60 Å, where Li had 6 O at 2.05 to 2.24 Å, and lies 0.6 Å off the site. At a charge of +1 the defect has the localised electron. 52% of its orbital is on one Nb, with 14% in all on two more Nb nearby. The first Nb's 6 bonds to O, of 1.88 to 2.19 Å, change by between −0.04 and +0.10 Å.", "The following capture's numbers are only for information, and aren't settled, since the energy of one of its two charges isn't. At a charge of +3 the defect can capture an electron from the conduction-band bottom, which frees 4.30 eV. The atoms then move, by 2.3 amu^½ Å in mass-weighted distance, and give 1.05 eV to phonons, so the emission peaks at 3.25 eV. Of that relaxation, 0.28 eV is the correction for the cell's size, mostly for the ions' polarisation beyond it. The motion and its forces are only those within the cell. By the forces that set off that motion, the phonons' mean energy is 62 meV, and so the Huang–Rhys factor is 17. That makes the band 0.60 eV wide at half its height in the cold, and 0.66 eV at 300 K. The two states' parabolas cross 2.5 eV up, which is the classical barrier to capture without light. Any error in HSE06's gap passes into these energies.", "Where La has a partly filled d or f shell, its levels are less sure, since r²SCAN misplaces such a shell.", "At a charge of +1 the electron is loosely trapped. In our tests such ones came out up to 1.1 eV deeper than in HSE06, so that charge's energy and levels aren't settled. At a charge of +3 the last holes include some on the host's atoms, up to 4.4 Å from the guest. Their level is hardly deeper, if at all, than that of a hole in the perfect crystal, which we estimate at 0.74 eV. So that charge isn't counted. Whether a charge more positive than +2 is stable isn't known, since that turns on an energy that this method can't give. Whether a charge more negative than +1 is stable isn't known, since that turns on an energy that this method can't give.", "These numbers aren't settled, and are only for information. With the Fermi level at the valence-band top, the formation energy came out at −6.78 eV at a charge of +3, −1.65 eV at +1 and 3.37 eV or less at 0. A bound isn't a run's energy, but that of the next charge with a weakly bound carrier added. A localised carrier's energy is from an orbital of the distorted cell without it, and moves with its band edge from r²SCAN to HSE06. Counted from the valence-band top, the runs put the level (+3/+2) at 0.73 eV and the level (+2/+1) at 4.40 eV.", "O₂ is taken as no richer than at 1000 K and 1 bar, and all else is at 0 K. With the Fermi level less than 3.02 eV above the valence-band top its energy is below zero, so it would form until it had pushed the Fermi level back.", "In such a compound of Nb, HSE06's gap may be too wide as well as too narrow, and the levels' depths err with it. The edges' error also passes into the formation energies of charged states, and of those with a shallow or localised carrier.", "The chemical potentials rest on energies at 0 K in r²SCAN, by our DFT code, of the elements, the host and any competing phases, each relaxed within its symmetry and searched for lower magnetic states in small cells. Those phases were picked from lists of known and predicted crystals by earlier calculations and learned potentials' estimates, so one may have been missed. Unmeasured cells that seem to be only the host with a little of the guest weren't counted.", "The formation energy depends only on the difference between the two chemical potentials, and other pairs may give the same."], "on HSE06": ["Our DFT code then relaxed the perfect cell and four of the defect's structures in HSE06, on the same lattice. The perfect cell's atoms moved by up to 0.06 Å, which gained 0.96 eV, and the defect's structures were given the same moves beforehand. The valence-band top and the gap of 5.13 eV are HSE06's by our DFT code for the crystal's own cell, whose atoms were relaxed likewise, but on a k-mesh and with its symmetry kept. That widened the gap by 0.10 eV.", "At a charge of +3 the last holes include some on the host's atoms, up to 4.5 Å from the guest. Their level of 0.72 eV is hardly deeper, if at all, than that of a hole in the perfect crystal, which we estimate at 0.69 eV. So that charge isn't counted. Whether a charge more positive than +2 is stable isn't known.", "At each structure's end our DFT code searched for a lower electronic state, with the net spin free. The atoms were held in that search, so it can miss a state that is lower only once they have moved. For the states that count it found none more than 0.03 eV lower.", "With r²SCAN, VASP also relaxed the states that are stable or nearly so in a larger supercell, of 190 atoms whose images lie 13.7 Å apart, and corrected them likewise. That changed their energies by +0.20 eV at +3, +0.10 eV at +2 and −0.08 eV at +1. HSE06 wasn't run in that cell, and its energies at those charges are given the same changes. A still larger cell might move a level by up to as much again, either way. Any other charge takes the change of the nearest one that was repeated without a trapped carrier. Where its own electron is spread and not trapped, that state takes the change of the one without it.", "As the Fermi level rises through the gap, the defect's charge seems to go from +3 to +2, then +1, then 0. (+3/+2) isn't settled, and came out 0.72 eV above the valence-band top and 4.41 eV below the conduction-band bottom. (+2/+1) lies 4.35 eV above the valence-band top and 0.78 eV below the conduction-band bottom. (+1/0) isn't settled: at a charge of 0, a further electron may well be held like the one before it, but this method can't show by how much. It isn't known whether the defect can turn negative.", "Counting from the valence-band top, the study from r²SCAN's energies, in HSE06's gap of 5.03 eV on r²SCAN's structure, has (+3/+2) at 0.73 eV; (+2/+1) at 4.40 eV; (+1/0) not settled. That study's energy at a charge of +1 isn't plain r²SCAN's, whose self-interaction tends to spread a carrier. The trapped electron's energy is taken from its orbital, as calculated in the same structure without that carrier. Not all of that study's levels are settled.", "At a charge of +2, it has 6 O at 2.27 to 2.57 Å, where Li had 6 O at 2.09 to 2.26 Å, and lies 0.5 Å off the site. At a charge of +3, with one unpaired electron and 74% of the atoms' spin on one O, it has 6 O at 2.27 to 2.60 Å, where Li had 6 O at 2.09 to 2.26 Å, and lies 0.5 Å off the site. At a charge of +1, with one unpaired electron and 44% of the atoms' spin on two Nb, it has 8 O at 2.26 to 2.74 Å, where Li had 6 O at 2.09 to 2.26 Å, and lies 0.6 Å off the site.", "The defect's own relaxation in HSE06 gained 0.17 eV at +3, 0.10 eV at +2 and 0.11 eV at +1. With self-interaction taken out, the study in r²SCAN traps an electron 0.63 eV from the conduction-band bottom, at a charge of +1. Methods can differ by half an eV or more on such a carrier, even on one structure.", "At a charge of +1 the defect can capture a hole from the valence-band top, which frees 4.35 eV. Its luminescence isn't settled, since its relaxation energy depends too much on the supercell. The atoms then move, by 1.7 amu^½ Å in mass-weighted distance. Any error in HSE06's gap passes into these energies.", "Where La has a partly filled d or f shell, its levels are less sure, since its starting structures and spins come from semilocal functionals, and a hybrid too can misplace such a shell.", "In such a compound of Nb, HSE06's gap may be too wide as well as too narrow, and the levels' depths err with it.", "The search can miss holes that are trapped on separate anions, and the hybrid was given a further start for them only where its notes say so, on one choice of atoms. So a state with several holes may lie lower than any here, by some tenths of an eV or more, which would move or add levels on the valence band's side."], "on DD-RSH-CAM": ["Our DFT code then relaxed the perfect cell and four of the defect's structures in DD-RSH-CAM, on the same lattice. The perfect cell's atoms moved by up to 0.08 Å, which gained 1.75 eV, and the defect's structures were given the same moves beforehand. The valence-band top and the gap of 6.19 eV are DD-RSH-CAM's by our DFT code for the crystal's own cell, whose atoms were relaxed likewise, but on a k-mesh and with its symmetry kept. That widened the gap by 0.16 eV. DD-RSH-CAM's share of exact exchange falls from 100% at short range to 20% at long range, which is the inverse of the crystal's electronic permittivity, and is half way between at 0.3 Å. Where a band edge is made of d levels whose shell isn't full, DD-RSH-CAM's gap can be far too wide: by 1 to 3 eV in the monoxides from MnO to NiO (Liu et al., 2020, J. Phys.: Condens. Matter 32, 015502). In our tests it is 0.7 eV too wide in TiO₂, whose shell is empty, and in LiCoO₂, whose cobalt has no moment, it is 6.5 eV where HSE06 gives 4.2.", "At a charge of +3 the last holes include some on the host's atoms, up to 4.6 Å from the guest. Their level of 1.67 eV is hardly deeper, if at all, than that of a hole in the perfect crystal, which we estimate at 1.67 eV. So that charge isn't counted. Whether a charge more positive than +2 is stable isn't known.", "At each structure's end our DFT code searched for a lower electronic state, with the net spin free. The atoms were held in that search, so it can miss a state that is lower only once they have moved. For the states that count it found none more than 0.03 eV lower.", "With r²SCAN, VASP also relaxed the states that are stable or nearly so in a larger supercell, of 190 atoms whose images lie 13.7 Å apart, and corrected them likewise. That changed their energies by +0.20 eV at +3, +0.10 eV at +2 and −0.08 eV at +1. DD-RSH-CAM wasn't run in that cell, and its energies at those charges are given the same changes. A still larger cell might move a level by up to as much again, either way. Any other charge takes the change of the nearest one that was repeated without a trapped carrier. Where its own electron is spread and not trapped, that state takes the change of the one without it.", "As the Fermi level rises through the gap, the defect's charge seems to go from +3 to +2, then +1, then 0. (+3/+2) isn't settled, and came out 1.67 eV above the valence-band top and 4.52 eV below the conduction-band bottom. (+2/+1) lies 5.01 eV above the valence-band top and 1.18 eV below the conduction-band bottom. (+1/0) isn't settled: at a charge of 0, a further electron may well be held like the one before it, but this method can't show by how much. It isn't known whether the defect can turn negative.", "Counting from the valence-band top, the study from r²SCAN's energies, in HSE06's gap of 5.0 eV, has (+3/+2) at 0.73 eV; (+2/+1) at 4.40 eV; (+1/0) not settled. That puts (+3/+2) 4.30 eV and (+2/+1) 0.63 eV below HSE06's conduction-band bottom. That study's energy at a charge of +1 isn't plain r²SCAN's, whose self-interaction tends to spread a carrier. The trapped electron's energy is taken from its orbital, as calculated in the same structure without that carrier. Not all of that study's levels are settled.", "At a charge of +2, it has 6 O at 2.26 to 2.56 Å, where Li had 6 O at 2.10 to 2.27 Å, and lies 0.5 Å off the site. At a charge of +3, with one unpaired electron and 82% of the atoms' spin on one O, it has 6 O at 2.27 to 2.59 Å, where Li had 6 O at 2.10 to 2.27 Å, and lies 0.5 Å off the site. At a charge of +1, with one unpaired electron and 63% of the atoms' spin on one Nb, it has 8 O at 2.27 to 2.72 Å, where Li had 6 O at 2.10 to 2.27 Å, and lies 0.6 Å off the site.", "The defect's own relaxation in DD-RSH-CAM gained 0.36 eV at +3, 0.18 eV at +2 and 0.27 eV at +1. With self-interaction taken out, the study in r²SCAN traps an electron 0.63 eV from the conduction-band bottom, at a charge of +1. Methods can differ by half an eV or more on such a carrier, even on one structure.", "The following capture's numbers are only for information, and aren't settled, since one of its two states isn't counted as stable. At a charge of +3 the defect can capture an electron from the conduction-band bottom, which frees 4.52 eV. The atoms then move, by 3.3 amu^½ Å in mass-weighted distance, and give 1.79 eV to phonons, so the emission peaks at 2.73 eV. Of that relaxation, 0.25 eV is the correction for the cell's size, mostly for the ions' polarisation beyond it. The motion and its forces are only those within the cell. By the forces that set off that motion, the phonons' mean energy is 56 meV, and so the Huang–Rhys factor is 32. That makes the band 0.75 eV wide at half its height in the cold, and 0.84 eV at 300 K. The two states' parabolas cross 1.0 eV up, which is the classical barrier to capture without light. Any error in DD-RSH-CAM's gap passes into these energies.", "Where La has a partly filled d or f shell, its levels are less sure, since its starting structures and spins come from semilocal functionals, and a hybrid too can misplace such a shell.", "The search can miss holes that are trapped on separate anions, and the hybrid was given a further start for them only where its notes say so, on one choice of atoms. So a state with several holes may lie lower than any here, by some tenths of an eV or more, which would move or add levels on the valence band's side."]}, "run_times": ["HSE06 single point, with a search for lower states, in our DFT code, 2 runs (80 atoms): 237 to 359 s each on 8 vCPUs (AMD EPYC, Intel Xeon).", "HSE06 relaxation, with a search for lower states, in our DFT code, 5 runs (80 atoms): 281 to 2,921 s each on 8 vCPUs (AMD EPYC, Intel Xeon).", "HSE06 band edges of the host in our DFT code (10 atoms): 14 s on 16 vCPUs (AMD EPYC).", "HSE06 relaxation of the host's own cell in our DFT code (10 atoms): 31 s on 8 vCPUs (AMD EPYC).", "HSE06 band edges of the host in our DFT code (10 atoms): 104 s on 8 vCPUs (Intel Xeon).", "DD-RSH-CAM single point, with a search for lower states, in our DFT code, 2 runs (80 atoms): 162 to 384 s each on 8 vCPUs (AMD EPYC).", "DD-RSH-CAM relaxation, with a search for lower states, in our DFT code, 5 runs (80 atoms): 386 to 3,481 s each on 8 vCPUs (AMD EPYC, Intel Xeon).", "DD-RSH-CAM band edges of the host in our DFT code (10 atoms): 30 s on 16 vCPUs (AMD EPYC).", "DD-RSH-CAM relaxation of the host's own cell in our DFT code (10 atoms): 57 s on 8 vCPUs (AMD EPYC).", "DD-RSH-CAM band edges of the host in our DFT code (10 atoms): 84 s on 8 vCPUs (Intel Xeon).", "HSE06 single point of a reference in our DFT code, 2 runs (1 to 4 atoms): 10 to 67 s each on 8 vCPUs (AMD EPYC).", "r²SCAN single point, with a search for lower states, in our DFT code, 4 runs (80 atoms): 29 to 129 s each on 8 vCPUs (AMD EPYC, Intel Xeon).", "r²SCAN single point of a reference in our DFT code, 2 runs (1 to 4 atoms): 3 to 5 s each on 8 vCPUs (AMD EPYC).", "G₀W₀ of the host in our DFT code (10 atoms): 11 s on 16 vCPUs (AMD EPYC).", "G₀W₀ of a doped supercell in our DFT code (80 atoms): 63 s on 16 vCPUs (Intel Xeon)."]}